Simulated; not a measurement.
{"formula": "Ba2Nb2O7", "space_group": "C2/m", "property": "refractive index and optical absorption", "method": {"name": "r²SCAN by independent particles, moved to HSE06's gap, without excitons, local fields, phonons or spin–orbit coupling", "program": "dft", "known_error": "In our tests on 54 crystals with direct gaps over 1.2 eV, it missed the refractive index measured below the gap by 3% on average, while Abbe numbers were about a quarter too high, and absorption near the edge was often only half the measured."}, "notes": ["The onsets share the error of HSE06's gap. In our tests on 35 oxides of early transition metals to which it gave over 4 eV, HSE06's gap was always wider than the measured one, mostly an edge of absorption, by 1.0 eV on average.", "The remaining notes are on the crystal's structure and ground state.", "In a wide-gap oxide of Ti, V, Nb, Ta, Mo or W, the gap in r²SCAN is typically 0 to 15% below the measured edge of absorption, by our tests."], "caution": "The crystal's structure or ground state is in some doubt; see the notes after the results.", "structure": {"cell": {"a": 8, "b": 10.5, "c": 5.454, "beta": 101.44}, "sites": [["Ba", "4g", 0, 0.3024, 0], ["Nb", "4i", 0.2239, 0, 0.4161], ["O", "2c", 0, 0, 0.5], ["O", "4i", 0.3845, 0, 0.7057], ["O", "8j", 0.2411, 0.1432, 0.2315]], "relaxed_in": "r²SCAN", "starting_structure": "a calculated one from the Alexandria database"}, "values": {"refractive_index_at_long_wavelengths": 1.79, "electronic_permittivity": 3.21, "refractive_index_at_589_nm": 1.82, "refractive_index_at_589_nm_by_polarisation": {"at 22° from a": 1.77, "along b": 1.85, "at 33° from c": 1.85}, "birefringence_at_long_wavelengths": 0.069, "birefringence_at_589_nm": 0.073, "abbe_number": 37, "onset_of_direct_absorption_at_1_per_μm_eV": 6.02, "onset_above_band_gap_eV": 0.21, "onset_of_direct_absorption_at_10_per_μm_eV": 6.17, "direct_absorption_at_589_nm_per_μm": 0, "efficiency_of_an_ideal_solar_cell_0.5_μm_thick_by_direct_absorption_percent": 0.0}, "ground_state": {"method": "r²SCAN", "program": "dft", "energy_above_hull_meV_per_atom": 105, "magnetic_order": "none"}, "notes_on_the_results": {"notes": ["Every transition is moved up by 1.00 eV, which makes the least direct gap 5.83 eV, as in HSE06. That is also its band gap, to within 0.02 eV.", "The transition across r²SCAN's least direct gap, at Γ, is weak: its Kane energy 2|p|²/m is 0.29 eV, as a mean over polarisations. The first transition at that point whose mean Kane energy is 1 eV or more lies 0.72 eV higher.", "Some polarisation reaches 1 per μm at 5.98 eV, and at 6.08 eV all of them do, a spread of 0.10 eV. The first polarisation lies at 21° from a and the last along b, 90° apart.", "Up to 13 eV, the mean ε₂, smoothed, has peaks of 3.4 at 6.5 eV, 4.4 at 7.2 eV, 4.6 at 9.6 eV and 3.9 at 10.9 eV.", "The remaining notes are on the crystal's structure and ground state.", "Another structure of this formula, one built by analogy with a form of Sr₂Nb₂O₇, in space group Cmc2_1, lies 95 meV per atom below the crystal."]}, "run_times": {"this_property": ["HSE06 single point with band energies (11 atoms, 24 k-points, bands at 6 k-points): 12 s on 16 vCPUs (AMD EPYC).", "r²SCAN single point with independent-particle optics, 2 runs (11 atoms, 80 k-points): 15 s (1 k-point for the optics, 46 empty bands) and 2.6 min (64 empty bands) on 4 vCPUs (AMD EPYC).", "Together these used 14 vCPU-minutes."]}}